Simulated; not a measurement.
{"material": "amorphous SiO₂/largely crystalline HfO₂ with an oxide layer of 50% Ag and 50% Ge", "family": "dipole layers between amorphous silica and largely crystalline hafnia", "design": {"dopant": "Ag", "codopant": "Ge", "share": 50}, "added_cations_1e14_per_cm2": {"Ag": 3.63, "Ge": 3.63}, "method": "Learned potentials made this structure. NEP89 quenched the two films, and PET-MAD relaxed them, and then, with every mass set to 25 u, melted the middle of the stack at 5000 K, held it at 3200 K for 4.5 ps, cooled it to 1400 K in 9 ps and then to 100 K, and relaxed it. r²SCAN at 500 eV (PAW, Γ point, dipole correction) then relaxed it for up to 12 steps, towards 0.12 eV/Å. Atoms tagged 0 stayed where the potentials put them, and those tagged 2 moved as one body. The undoped stacks' and crystalline oxides' values were calculated beforehand in the DFT code, with the same PAW files. A threshold shift is the vacuum step of a blank, which is the same stack with a layer of HfO₂, less this stack's.", "check_against_measurements": "This method missed its check: for six elements, differences between mean shifts were 0.32 V off, where 0.25 was allowed and predicting no change gives 0.44. That supports a large change's direction, and not its size. The other quantities are unchecked. No measured shift was compared for Ag. No measured shift was compared for Ge.", "limits": "There is no silicon channel, gate metal or fixed charge, and the layer was put at the interface by hand. The potentials have no explicit long-range electrostatics. PET-MAD's energies favour large dipoles more than r²SCAN's do, so it probably exaggerates differences between layers. The slab's free faces can set its gap. The melt's height is fixed by an assumed volume for each oxide, which the added thickness mostly repeats.", "note": "This is one small glass. Its step scatters from glass to glass by 0.6 to 1.2 V, depending on the layer, so only the mean of many is a prediction. A state's shares are as the DFT code divides it among the atoms, and another division would give other shares.", "zero_of_the_shifts": "The blank only adds HfO₂ to HfO₂, which should shift nothing, yet its vacuum step lies 0.26 ± 0.05 V from that of the stack with no layer, for an unknown cause. So the zero of these shifts is unsure by about that much, and those from the blank were mostly more negative than the measured ones.", "threshold_shift_of_all_cells_V": {"mean": -0.768, "standard_error": 0.079, "cells": 123, "mean_from_the_stack_with_no_layer": -0.512}, "r2SCAN": {"vacuum_step_hafnia_less_silica_eV": -2.096, "slab_gap_eV": 2.955, "highest_filled_state_shares": {"Si": 0.0, "O": 0.46, "Hf": 0.03, "Ag": 0.51, "Ge": 0.0}, "lowest_empty_state_shares": {"Si": 0.02, "O": 0.54, "Hf": 0.07, "Ag": 0.3, "Ge": 0.08}, "threshold_shift_V": -0.305, "largest_force_left_eV_per_angstrom": 0.067, "dopants": {"Ag": {"effective_coordination_number": 4.46, "oxygen_bond_angstrom": 2.44, "share_of_its_oxygens_on_Si": 0.29, "share_of_its_oxygens_on_Hf": 0.71}, "Ge": {"effective_coordination_number": 3.96, "oxygen_bond_angstrom": 1.75, "share_of_its_oxygens_on_Si": 0.43, "share_of_its_oxygens_on_Hf": 0.43}}, "Si_O_Si_bridges": 42, "oxygens_on_one_Si": 12, "O_O_bonds": 0}, "structure_from_the_learned_potentials": {"cell_angstrom": [10.5, 10.5, 29.0], "elements": "Si O O O O O Si Si Si O O Si O O O O Si O Si O O Si Si O O O Si O O Si O O Si Si O Si O Si O O Si Si Si O O O O O Si O O O O O O O O O Si O O O Si O Si O Si O O O Si O Hf Hf Hf O O O O O O O O O O O O Hf Hf Hf O O Hf Hf Hf O Hf Hf O Hf Hf O O O O O Hf O O O Hf Hf O Hf O O O Hf O Hf O O O O O O O O Hf O O O O O O Hf Hf Hf O Hf O O O O O O Ag O Ag O O O O O Ge Ag O Ge Ge Ge Ag O", "tags": "111000101110100101011000000101000111100011001001010100101011011010010101222211222112211111121122212121211122111121112212211112222212212122211122111111111111111111", "positions_angstrom": [[9.658, 6.54, 11.222], [9.14, 5.544, 10.003], [5.382, 9.16, 10.329], [1.648, 9.165, 5.753], [3.771, 7.743, 5.375], [7.476, 1.032, 6.016], [1.052, 2.674, 13.04], [8.667, 5.42, 8.429], [7.592, 5.827, 13.582], [10.265, 0.19, 10.268], [5.928, 3.594, 11.263], [5.131, 8.196, 6.162], [2.973, 10.11, 11.04], [7.151, 5.95, 8.309], [3.136, 3.356, 7.318], [6.121, 5.546, 12.954], [9.757, 3.975, 6.407], [8.699, 6.084, 12.465], [4.71, 3.02, 7.29], [1.562, 3.759, 11.984], [2.066, 4.296, 9.5], [0.182, 9.459, 6.369], [2.316, 7.725, 6.071], [6.136, 0.165, 8.038], [9.752, 8.157, 6.032], [8.655, 4.036, 7.595], [6.038, 0.501, 6.478], [1.223, 1.218, 12.394], [9.465, 2.635, 5.601], [2.741, 3.929, 10.926], [4.958, 1.707, 6.352], [1.26, 6.576, 5.652], [10.224, 6.617, 6.216], [3.95, 8.782, 11.006], [1.892, 2.912, 14.446], [5.158, 2.467, 10.39], [7.467, 7.09, 14.56], [5.891, 5.716, 7.32], [1.317, 1.88, 8.62], [0.708, 3.971, 7.124], [6.294, 10.308, 9.628], [5.102, 4.455, 12.374], [0.189, 0.71, 8.778], [9.818, 6.382, 7.788], [8.633, 10.244, 12.363], [0.458, 9.828, 7.945], [9.933, 0.17, 5.653], [5.942, 1.09, 10.561], [9.016, 1.282, 6.369], [10.057, 3.21, 13.325], [6.062, 6.858, 6.146], [9.404, 8.132, 10.894], [9.345, 1.273, 7.99], [4.539, 5.926, 8.212], [3.402, 7.629, 9.992], [2.402, 7.455, 7.681], [5.032, 9.46, 15.414], [9.585, 5.311, 5.478], [2.16, 10.383, 12.442], [3.589, 2.536, 10.847], [4.741, 8.423, 7.733], [3.821, 8.069, 12.431], [8.537, 0.306, 13.864], [5.104, 2.772, 8.834], [9.073, 9.713, 10.87], [5.697, 9.625, 5.656], [1.774, 3.389, 8.189], [0.702, 6.425, 11.704], [5.662, 4.224, 6.72], [4.655, 3.362, 13.514], [3.788, 7.325, 8.488], [7.827, 9.901, 9.862], [4.334, 4.55, 23.185], [7.834, 9.803, 23.203], [6.084, 1.886, 22.088], [7.834, 0.771, 21.811], [1.176, 8.457, 18.67], [7.444, 8.16, 17.543], [6.085, 8.508, 23.573], [4.335, 3.297, 21.6], [7.837, 8.552, 21.618], [5.357, 6.657, 16.473], [0.58, 4.277, 18.938], [6.082, 5.698, 23.618], [6.08, 0.452, 23.624], [2.657, 6.555, 19.906], [6.359, 2.368, 20.023], [2.036, 7.189, 13.002], [1.181, 7.975, 16.524], [6.581, 8.312, 15.796], [6.281, 6.74, 19.914], [4.334, 0.77, 21.803], [6.795, 4.407, 19.856], [0.734, 6.261, 19.21], [4.333, 9.804, 23.2], [0.833, 0.771, 21.804], [0.834, 4.552, 23.191], [7.498, 0.822, 19.329], [4.336, 8.55, 21.617], [4.447, 10.092, 19.592], [7.832, 4.55, 23.189], [9.992, 8.966, 16.575], [2.584, 0.454, 23.621], [3.999, 1.534, 15.739], [2.564, 0.353, 19.882], [5.397, 0.731, 18.326], [2.585, 7.14, 22.098], [9.58, 3.258, 23.564], [9.302, 1.914, 19.94], [1.337, 9.072, 12.859], [4.299, 6.588, 18.731], [0.717, 10.141, 19.501], [9.587, 8.511, 23.574], [7.844, 8.19, 19.468], [4.342, 8.521, 18.527], [2.87, 6.515, 17.13], [7.834, 6.026, 21.805], [9.583, 1.889, 22.092], [0.134, 6.371, 17.341], [9.585, 7.141, 22.099], [2.586, 5.699, 23.618], [2.271, 9.621, 16.03], [6.474, 9.692, 19.954], [9.485, 6.996, 19.971], [3.417, 6.041, 14.16], [2.585, 3.259, 23.556], [0.829, 3.298, 21.607], [9.585, 0.454, 23.625], [2.584, 1.887, 22.087], [7.833, 3.298, 21.603], [3.303, 0.285, 13.545], [9.584, 5.699, 23.619], [0.835, 6.023, 21.804], [8.007, 4.592, 14.608], [0.834, 8.549, 21.617], [9.689, 0.322, 16.474], [0.834, 9.805, 23.199], [6.084, 7.141, 22.097], [6.082, 3.256, 23.558], [9.82, 2.962, 18.317], [8.158, 1.192, 17.488], [3.88, 4.156, 16.117], [4.335, 6.023, 21.8], [2.584, 8.511, 23.571], [3.779, 5.034, 11.567], [9.981, 0.66, 14.537], [0.717, 4.91, 15.53], [9.096, 9.827, 19.458], [8.46, 5.928, 16.834], [8.175, 4.206, 18.536], [7.766, 1.802, 14.043], [5.145, 4.709, 18.838], [9.674, 2.952, 16.169], [0.403, 1.007, 17.956], [3.576, 10.356, 15.203], [4.56, 2.724, 18.006], [7.813, 9.895, 15.014], [8.883, 3.071, 14.591], [3.602, 2.994, 14.833], [3.909, 5.925, 15.786], [6.312, 1.27, 16.063], [1.068, 7.065, 14.759]]}, "structure_after_r2SCAN": {"cell_angstrom": [10.5, 10.5, 29.0], "elements": "Si O O O O O Si Si Si O O Si O O O O Si O Si O O Si Si O O O Si O O Si O O Si Si O Si O Si O O Si Si Si O O O O O Si O O O O O O O O O Si O O O Si O Si O Si O O O Si O Hf Hf Hf O O O O O O O O O O O O Hf Hf Hf O O Hf Hf Hf O Hf Hf O Hf Hf O O O O O Hf O O O Hf Hf O Hf O O O Hf O Hf O O O O O O O O Hf O O O O O O Hf Hf Hf O Hf O O O O O O Ag O Ag O O O O O Ge Ag O Ge Ge Ge Ag O", "tags": "111000101110100101011000000101000111100011001001010100101011011010010101222211222112211111121122212121211122111121112212211112222212212122211122111111111111111111", "positions_angstrom": [[9.651, 6.538, 11.191], [9.14, 5.521, 9.998], [5.39, 9.162, 10.324], [1.648, 9.165, 5.753], [3.771, 7.743, 5.375], [7.476, 1.032, 6.016], [1.027, 2.689, 12.985], [8.667, 5.42, 8.429], [7.568, 5.84, 13.534], [10.261, 0.183, 10.261], [5.934, 3.592, 11.259], [5.131, 8.196, 6.162], [2.972, 10.126, 10.986], [7.151, 5.95, 8.309], [3.136, 3.356, 7.318], [6.096, 5.586, 12.908], [9.757, 3.975, 6.407], [8.686, 6.116, 12.439], [4.71, 3.02, 7.29], [1.58, 3.795, 11.975], [2.061, 4.302, 9.492], [0.182, 9.459, 6.369], [2.316, 7.725, 6.071], [6.136, 0.165, 8.038], [9.752, 8.157, 6.032], [8.655, 4.036, 7.595], [6.038, 0.501, 6.478], [1.204, 1.248, 12.316], [9.465, 2.635, 5.601], [2.75, 3.94, 10.908], [4.958, 1.707, 6.352], [1.26, 6.576, 5.652], [10.224, 6.617, 6.216], [3.954, 8.801, 10.988], [1.838, 2.906, 14.413], [5.165, 2.463, 10.386], [7.452, 7.085, 14.542], [5.891, 5.716, 7.32], [1.317, 1.88, 8.62], [0.708, 3.971, 7.124], [6.298, 10.308, 9.618], [5.095, 4.472, 12.343], [0.189, 0.71, 8.778], [9.818, 6.382, 7.788], [8.589, 10.21, 12.312], [0.458, 9.828, 7.945], [9.933, 0.17, 5.653], [5.946, 1.087, 10.559], [9.016, 1.282, 6.369], [10.024, 3.211, 13.238], [6.062, 6.858, 6.146], [9.402, 8.12, 10.839], [9.345, 1.273, 7.99], [4.539, 5.926, 8.212], [3.404, 7.635, 9.994], [2.402, 7.455, 7.681], [4.982, 9.489, 15.352], [9.585, 5.311, 5.478], [2.142, 10.416, 12.372], [3.594, 2.543, 10.849], [4.741, 8.423, 7.733], [3.82, 8.118, 12.429], [8.488, 0.305, 13.793], [5.104, 2.772, 8.834], [9.067, 9.696, 10.826], [5.697, 9.625, 5.656], [1.774, 3.389, 8.189], [0.692, 6.422, 11.671], [5.662, 4.224, 6.72], [4.637, 3.396, 13.496], [3.788, 7.325, 8.488], [7.83, 9.886, 9.815], [4.26, 4.54, 23.093], [7.76, 9.793, 23.112], [6.01, 1.876, 21.997], [7.76, 0.761, 21.719], [1.108, 8.48, 18.602], [7.373, 8.226, 17.469], [6.012, 8.499, 23.481], [4.261, 3.288, 21.509], [7.764, 8.542, 21.526], [5.307, 6.673, 16.4], [0.489, 4.292, 18.842], [6.008, 5.688, 23.526], [6.007, 0.442, 23.533], [2.582, 6.545, 19.82], [6.293, 2.367, 19.931], [2.017, 7.226, 12.943], [1.141, 8.012, 16.455], [6.523, 8.334, 15.722], [6.223, 6.758, 19.833], [4.26, 0.76, 21.711], [6.744, 4.402, 19.768], [0.658, 6.269, 19.122], [4.259, 9.795, 23.108], [0.76, 0.762, 21.712], [0.76, 4.542, 23.099], [7.444, 0.831, 19.248], [4.262, 8.54, 21.525], [4.384, 10.114, 19.508], [7.758, 4.54, 23.097], [9.941, 8.971, 16.477], [2.51, 0.445, 23.529], [3.948, 1.561, 15.687], [2.497, 0.397, 19.818], [5.331, 0.723, 18.226], [2.512, 7.13, 22.006], [9.506, 3.248, 23.472], [9.239, 1.921, 19.858], [1.314, 9.106, 12.783], [4.232, 6.592, 18.665], [0.655, 10.161, 19.435], [9.513, 8.501, 23.482], [7.771, 8.203, 19.389], [4.264, 8.521, 18.488], [2.816, 6.559, 17.056], [7.76, 6.016, 21.713], [9.509, 1.879, 22.001], [0.097, 6.388, 17.25], [9.511, 7.132, 22.007], [2.512, 5.689, 23.526], [2.223, 9.666, 15.97], [6.405, 9.718, 19.886], [9.398, 6.984, 19.88], [3.365, 6.032, 14.094], [2.511, 3.249, 23.464], [0.755, 3.288, 21.515], [9.511, 0.444, 23.533], [2.51, 1.878, 21.995], [7.759, 3.289, 21.512], [3.272, 0.33, 13.484], [9.51, 5.689, 23.527], [0.762, 6.013, 21.713], [7.957, 4.573, 14.523], [0.76, 8.539, 21.525], [9.631, 0.32, 16.389], [0.76, 9.795, 23.108], [6.011, 7.131, 22.005], [6.009, 3.247, 23.466], [9.763, 2.956, 18.218], [8.11, 1.199, 17.414], [3.798, 4.186, 16.075], [4.261, 6.014, 21.708], [2.51, 8.501, 23.479], [3.789, 5.054, 11.52], [9.933, 0.674, 14.457], [0.685, 4.936, 15.41], [9.038, 9.828, 19.387], [8.426, 5.942, 16.709], [8.102, 4.188, 18.443], [7.724, 1.803, 13.945], [5.093, 4.718, 18.773], [9.621, 2.961, 16.082], [0.339, 1.012, 17.878], [3.533, 10.391, 15.138], [4.452, 2.728, 17.988], [7.765, 9.913, 14.956], [8.845, 3.063, 14.496], [3.551, 3.024, 14.789], [3.853, 5.946, 15.723], [6.262, 1.36, 15.998], [1.046, 7.118, 14.686]]}, "run_times": ["melt and quench of 2 cells with the learned potential PET-MAD, 64 runs (162 atoms): 2,078 to 6,622 s each on 4 vCPUs (AMD EPYC, Intel Xeon).", "r²SCAN relaxation, 127 runs (162 atoms): 109 to 910 s each on 16 vCPUs (AMD EPYC, Intel Xeon).", "HSE06 single point, 3 runs (162 atoms): 580 to 706 s each on 16 vCPUs (AMD EPYC)."]}